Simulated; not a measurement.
{"formula": "Cd3SiO5", "space_group": "P4/nmm", "property": "point defect", "of": {"defect": "Dy on Cd's site", "site": ["Cd", "4d", 0, 0, 0]}, "method": {"name": "r²SCAN supercell at one k-point, searched from several starting structures in PBEsol, corrected for its size, and set against HSE06's band edges, with the 4f electrons of Dy held in the core, as many as Dy³⁺ has", "program": "VASP 6.6.1, with our DFT code for the band edges and the permittivity, and pydefect 0.10.1 for the correction", "known_error": "This sort of defect wasn't checked systematically, but donors' levels deeper than 0.1 eV were 0.4 eV from measured ones on average, and anion vacancies' 0.6 eV; any level at which the 4f shell of Dy gains or loses an electron is missing, and so is any charge that needs one; formation energies were 0.5 eV off for Schottky and Frenkel pairs, nearly all in halides, and a like calculation of neutral oxygen vacancies was 0.8 eV off."}, "notes": ["Charges from +1 to −1 were calculated, in a supercell of 72 atoms whose images lie 10.0 Å apart. There, at one mean-value k-point, away from Γ, VASP relaxed eleven defect structures with PBEsol, and then, with r²SCAN, the best at each charge that the defect held. A relaxation stops, often at its first step in the second functional, once it is predicted to gain under 4 meV more in the first or 8 meV in the second, and that gain is counted. One that runs out of steps may have up to 50 meV left. The size correction (after Kumagai and Oba) uses a static permittivity of 9.4 to 19.2 by axis. Of two sites it is on the one that is lowest at a charge of +1, by 0.03 eV in PBEsol. Its other charges were started only there, and on another site its levels may differ.", "The remaining notes are on the crystal's structure and ground state.", "The gap of an oxide of Zn, Cd, In or tetravalent Sn in r²SCAN is often half the real one."], "caution": "Some of these results are doubtful; see the notes after them.", "values": {"host_band_gap_eV": 2.52, "stable_charges": [1, 0], "further_charges_may_be_stable": true, "transition_levels": [{"charges": "+1/0", "above_valence_band_eV": 2.5, "below_conduction_band_eV": 0.02, "kind": "shallow donor"}], "formation_energy_with_fermi_level_at_valence_band_top_eV": {"+1": -2.19, "0": 0.31}, "formation_energy_with_fermi_level_in_mid_gap_eV": -0.93, "growth_for_these_energies": {"favours_the_defect": "most", "chemical_potentials_from_elements_at_0_K_eV": {"Dy": -6.22, "Cd": 0.0}, "in_equilibrium_with": ["elemental Cd", "solid CdO from the Materials Project", "solid Cd₂SiO₄ from the Materials Project", "solid Dy₂SiO₅ from the Materials Project"]}}, "structure": {"origin_choice": 2, "cell": {"a": 6.827, "c": 4.997}, "sites": [["Cd", "2c", 0.25, 0.25, 0.4647], ["Cd", "4d", 0, 0, 0], ["Si", "2b", 0.75, 0.25, 0.5], ["O", "2c", 0.25, 0.25, 0.8938], ["O", "8i", 0.25, 0.5607, 0.3008]], "relaxed_in": "r²SCAN", "starting_structure": "a calculated one from the Materials Project"}, "ground_state": {"method": "r²SCAN", "program": "our DFT code", "energy_above_hull_meV_per_atom": 1, "magnetic_order": "none"}, "notes_on_the_results": {"notes": ["Aligned by the mean electrostatic potential, HSE06's valence-band top lies 0.70 eV below r²SCAN's, and its conduction-band bottom 0.27 eV above r²SCAN's, whose gap is 1.54 eV with the supercell's settings. Unless it is said below, a deep level stays put while those edges move, so its depth changes by that edge's shift.", "The level (+1/0) is shallow: no deeper state of its electron was found by a search that began in PBEsol, and a hydrogen-like model with a calculated band mass of 0.28 free-electron masses binds it by roughly 0.017 eV.", "At a charge of +1, it has 6 O at 2.28 Å, where Cd had 6 O at 2.31 to 2.47 Å.", "The 4f electrons of Dy are held in the core, so any band edge, level or trapping that they would bring is left out. At a charge of −1 the extra electrons spread widely from each of the search's usual starting structures that settled in PBEsol, whose conduction band lies too low. So four distorted starting structures were relaxed again at a k-point where that band lies 1.10 eV higher. None gave a settled structure with those electrons localised in the gap. A DX centre isn't ruled out.", "O₂ is taken as no richer than at 1000 K and 1 bar, and all else is at 0 K. With the Fermi level less than 2.19 eV above the valence-band top its energy is below zero, so it would form until it had pushed the Fermi level back.", "Only the nearest neighbours are listed, so longer bonds may be left out. HSE06 often makes so wide a gap too narrow, by a few tenths of an eV or, in the widest, by over 2 eV, so levels may lie further from one edge or both than is given, and one just inside the true gap may be missed. The edges' error also passes into the formation energies of charged states, and of those with a shallow or localised carrier."]}, "run_times": {"this_property": ["Our DFT code, r²SCAN single point (18 atoms, 48 k-points): 8 s on 4 vCPUs (Intel Xeon 6975P-C).", "Our DFT code, HSE06 single point with band energies (18 atoms, 54 k-points, bands at 1 k-point): 34 s on 16 vCPUs (AMD EPYC).", "Our DFT code, r²SCAN single point with band energies (18 atoms, 108 k-points, bands at 4 k-points): 18 s on 4 vCPUs (AMD EPYC).", "Our DFT code, r²SCAN DFPT Γ-point phonons, permittivity and Born charges with their ground state (18 atoms, 72 k-points, further k-points of its own for the field's response): 83 s on 16 vCPUs (AMD EPYC).", "pydefect, finite-size charge corrections, 10 runs: 2 to 3 s each on 4 vCPUs (AMD EPYC), summing to 28 s.", "Its runs, timed or not, include those on the perfect crystal, and any on an element, but not those behind its hull of competing phases."]}}